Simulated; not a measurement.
{"formula": "La3BiO7", "space_group": "Cmcm", "property": "band gap", "method": {"name": "HSE06, without phonons or spin–orbit coupling, but for the values that name the coupling", "program": "dft", "known_error": "In our tests on 150 semiconductors to which it gave 1 to 4 eV, HSE06 missed the measured gap by 0.3 eV on average, and was up to about 1 eV too narrow in ionic ones."}, "notes": ["HSE06's band edges were sought on its k-mesh, at points where the ground state's bands lie at or near their edges, and where its own levels pointed to a narrower gap. So a place that symmetry doesn't fix is usually taken from those bands, and is only rough.", "The change that spin–orbit coupling makes to the gap is from HSE06 made self-consistent with it.", "Coordinates of k are in the reciprocal axes of the conventional cell."], "structure": {"cell": {"a": 7.856, "b": 11.202, "c": 7.997}, "sites": [["La", "4a", 0, 0, 0], ["La", "8g", 0.2358, 0.2641, 0.25], ["Bi", "4b", 0, 0.5, 0], ["O", "4c", 0, 0.1348, 0.25], ["O", "4c", 0, 0.4314, 0.25], ["O", "4c", 0, 0.8719, 0.25], ["O", "16h", 0.198, 0.3763, 0.5275]], "relaxed_in": "r²SCAN", "starting_structure": "a calculated one from the Alexandria database"}, "values": {"band_gap_eV": 2.72, "gap_type": "indirect", "valence_top_at": "zone-boundary point k = (0, 1, 0)", "conduction_bottom_at": "Γ", "least_direct_gap_eV": 2.99, "least_direct_gap_at": "near k = (0, 0.16, 0)", "band_gap_with_spin_orbit_eV": 2.76, "least_direct_gap_with_spin_orbit_eV": 3.01}, "ground_state": {"method": "r²SCAN", "program": "dft", "energy_above_hull_meV_per_atom": 0, "band_gap_eV": 1.83, "band_gap_with_spin_orbit_eV": 1.86, "magnetic_order": "none"}, "run_times": {"this_property": ["HSE06 single point with band energies, 2 runs (22 atoms): 74 s (3×3×3 k-mesh, bands at 2 k-points) and 2.0 min (36 k-points, bands at 1 k-point) on 16 vCPUs.", "HSE06+SOC single point with band energies (22 atoms, 3×3×3 k-mesh, bands at 2 k-points): 18 min on 16 vCPUs (Intel Xeon).", "Together these used 5.6 vCPU-hours."]}}